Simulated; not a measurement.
{"formula": "AlF3", "space_group": "Cmcm", "property": "pair of antisites", "of": {"defect": "Al and F on each other's sites", "charge": 0}, "method": {"name": "r²SCAN supercell, relaxed in a fixed cell", "program": "dft", "known_error": "It wasn't checked against measurement; in our tests larger cells changed it by up to 0.52 eV, and may change it by more where the two atoms aren't neighbours or leave their sites."}, "notes": ["Only the neutral defect was calculated, though in a crystal with a gap a charged one may cost less.", "An element's sites are numbered in the order in which the structure lists them.", "The remaining notes are on the crystal's structure and ground state.", "A real form can lie above another if it is made at high pressure or temperature. DFT can also misrank two forms, as r²SCAN puts rutile above anatase, and hcp Co above bcc.", "The gap of a halide in r²SCAN is typically 25 to 35% too narrow, by our tests."], "structure": {"cell": {"a": 6.927, "b": 11.936, "c": 7.083}, "sites": [["Al", "4a", 0, 0, 0], ["Al", "8d", 0.25, 0.25, 0], ["F", "4c", 0, 0.0274, 0.25], ["F", "8f", 0, 0.2861, 0.0355], ["F", "8g", 0.2223, 0.7269, 0.25], ["F", "16h", 0.1841, 0.1051, 0.5313]], "relaxed_in": "r²SCAN", "starting_structure": "a measured one from the Crystallography Open Database"}, "values": {"energy_to_exchange_two_nearby_atoms_eV": null}, "ground_state": {"method": "r²SCAN", "program": "dft", "energy_above_hull_meV_per_atom": 8, "magnetic_order": "none"}, "notes_on_the_results": {"notes": ["Its energy isn't settled. Of the 16 atoms over 5.0 Å away, it moves 6 by more than the 0.5 Å that is allowed. The largest such move is F's 0.67 Å, so the supercell may be too small for it, or the crystal unstable. A pair that lies 0.00 eV above the cheapest fails a check. In a supercell of 72 atoms that repeats every 9.9 Å, the calculation gave 6.23 eV for the exchange of Al2–F1 (4.13 Å). A lone swap's energy in this crystal may be very different, so nothing here counts as a value. Al1–F3 (3.76 Å), Al2–F4 (1.80 Å), Al1–F1 (1.80 Å), Al2–F3 (1.80 Å), Al2–F2 (1.80 Å), Al2–F1 (3.63 Å), Al1–F4 (1.80 Å), Al1–F2 (3.42 Å), Al1–F3 (4.02 Å), Al2–F3 (4.07 Å), Al1–F4 (3.77 Å), Al2–F3 (3.73 Å), Al2–F2 (3.74 Å), Al2–F4 (3.77 Å), Al2–F2 (4.19 Å), Al1–F3 (5.96 Å), another Al1–F3 (5.96 Å), a third Al1–F3 (5.96 Å), Al1–F4 (4.17 Å), Al2–F4 (3.48 Å), another Al1–F3 (4.02 Å) and Al1–F2 (4.74 Å) don't count, since on relaxing one of the two atoms goes back to its own site. But the exchange of Al2–F3 (1.80 Å) then leaves another defect, with an atom of F 1.3 Å from the nearest F site. That takes only about 3.8 eV, on the relaxation's k-points and with no further check, so the crystal may disorder more easily than its swap suggests.", "The remaining notes are on the crystal's structure and ground state.", "The crystal lies 8 meV per atom above another structure of this formula, a measured one (COD 1000467) in space group R-3c."]}, "run_times": {"this_property": ["The learned potential PET-OMat, relaxations of a supercell with an antisite pair, 2 runs (72 atoms): 4.2 min (19 defect positions) and 4.7 min (10 defect positions) on 16 vCPUs (AMD EPYC).", "r²SCAN relaxation in a fixed cell, 24 runs (72 atoms, 9 k-points): from 27 s (7 steps) to 2.4 min (32 steps) on 16 vCPUs (AMD EPYC), summing to 39 min.", "r²SCAN single point, 48 runs (72 atoms): from 23 s to 45 s (both of those: 9 k-points, spin-polarised) on 16 vCPUs, summing to 24 min.", "r²SCAN single point, 2 runs (24 atoms): 7 s (3×3×3 k-mesh) and 13 s (72 k-points) on 4 vCPUs (AMD EPYC).", "Together these used 19 vCPU-hours.", "Its runs, timed or not, include those on the perfect crystal."]}}